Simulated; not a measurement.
{"formula": "Ca2BiS", "space_group": "R-3m", "property": "plasma frequency and Fermi velocity", "method": {"name": "r²SCAN+rVV10", "program": "The DFT code and BoltzTraP2 26.3.1", "known_error": "In our tests on 28 metals, its plasma frequencies missed the measured ones by 13% in the median and were mostly too high, most of all in the magnets Fe and FeSn, at 1.7 and 2.6 times the measured."}, "notes": ["BoltzTraP2 interpolated the bands from 564 irreducible k-points. The sums over the Fermi surface are at 300 K, without spin–orbit coupling. The plasma frequency is Drude's, unscreened. All electrons are taken to have one mean free path λ, which isn't calculated. Correlations that make electrons heavier are left out."], "caution": "Some of these results are doubtful; see the notes after them.", "values": {"plasma_frequency_eV": 3.82, "rms_fermi_velocity_1e5_m_per_s": 6.57, "resistivity_times_mean_free_path_1e-16_ohm_m2": 23.9, "lowest_plasma_frequency_eV": 0.17, "highest_plasma_frequency_eV": 4.68, "resistivity_times_mean_free_path_along_best_axis_1e-16_ohm_m2": 16.0, "resistivity_times_mean_free_path_along_worst_axis_1e-16_ohm_m2": null}, "structure": {"cell": {"a": 4.055, "c": 23.121}, "sites": [["Ca", "6c", 0, 0, 0.2365], ["Bi", "3a", 0, 0, 0], ["S", "3b", 0, 0, 0.5]], "relaxed_in": "r²SCAN+rVV10", "starting_structure": "a calculated one from the Alexandria database"}, "ground_state": {"method": "r²SCAN+rVV10", "program": "dft", "energy_above_hull_meV_per_atom": 88, "magnetic_order": "none"}, "notes_on_the_results": {"notes": ["The plasma frequency is 4.68 eV in the ab plane and 0.17 along c, with a root mean square of 3.82. On their own k-mesh, these sums have 0.36 states per eV and atom at the Fermi level.", "The resistivity times λ is 16.0 × 10⁻¹⁶ Ω m² in the ab plane and 9300 along c, with a harmonic mean of 23.9. A product of over 999 isn't given as a value, since it is only rough, and the k-mesh's noise can make it far too low.", "A plasma frequency under 0.2 eV may be mostly the k-mesh's noise."]}, "run_times": {"this_property": ["r²SCAN+rVV10 single point with band energies, 2 runs (4 atoms, 400 k-points): 7 s (bands at 80 k-points) and 11 s (bands at 213 k-points) on 4 vCPUs (AMD EPYC).", "r²SCAN+rVV10 single point with band energies, 3 runs (4 atoms, 400 k-points): from 5 s (bands at 564 k-points) to 7 s (bands at 320 k-points) on 16 vCPUs (AMD EPYC), summing to 19 s.", "BoltzTraP2, band interpolation and Boltzmann transport, 3 runs (4 atoms, 2 bands): from 5 s (80 irreducible k-points) to 6 s (564 irreducible k-points) on 4 vCPUs (AMD EPYC), summing to 16 s.", "Together these used 7.3 vCPU-minutes."]}}